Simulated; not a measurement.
{"formula": "CaSn(BO3)2", "space_group": "R-3", "property": "orbital make-up of the electronic states", "method": {"name": "r²SCAN, with Löwdin's projections of the states", "program": "our DFT code", "known_error": "In our tests on 61 crystals, our DFT code and VASP agreed within 0.05 eV on a centre and 1 point on a share nine times in ten, but another choice of orbitals often changes a share by 10 to 60% of itself, and typically moves a centre by 0.1 eV, or by 0.3 for an early metal's d and 0.7 for a metal's p."}, "notes": ["Our DFT code projects the states on free atoms' orbitals, made orthogonal by Löwdin's method, and our own script averages over energy, so counts and shares are approximate.", "A shell's centre is the mean energy of the middle 80% of its filled states, over all its element's atoms, and its marks are the means around their 10% and 90% points. Its count includes its share of the bonds, so a formally empty shell has one too.", "What a shell has below the lowest energy that is counted, as in the 2s bands of N, O and F, is left out, so its count can be short.", "Energies are from the valence-band top, and states are counted down to −12 eV, or −17 for Sn 5s. A shell may have gaps between its marks, so its centre is a mean and needn't be a level. Weight in a distant band can pull a mark far out, and the centre too.", "The shares of the highest filled and the lowest empty state are means over any states that are degenerate with them. Those within 0.3 eV can differ, since a flatter band nearby can outweigh that state.", "The empty d shell of Ca is projected on for the shares, and not for the counts.", "The d shell of Ca is wide enough to take in part of the neighbours' states, so its weight in the filled states can be too high.", "These states are calculated without spin–orbit coupling, which would split Sn 5p.", "The remaining notes are on the crystal's structure and ground state.", "The gap in r²SCAN is typically 20 to 30% too narrow, by our tests."], "caution": "Some of these results are doubtful; see the notes after them.", "values": {"filled_shells": {"Sn 5s": {"electrons_per_atom": 0.6, "centre_eV": -7.08, "lower_mark_eV": -7.9, "upper_mark_eV": -3.2}, "Sn 5p": {"electrons_per_atom": 0.9, "centre_eV": -4.6, "lower_mark_eV": -6.2, "upper_mark_eV": -1.7}, "B 2p": {"electrons_per_atom": 1.0, "centre_eV": -4.17, "lower_mark_eV": -5.8, "upper_mark_eV": -2.3}, "O 2p": {"electrons_per_atom": 5.0, "centre_eV": -2.52, "lower_mark_eV": -5.8, "upper_mark_eV": -0.5}}, "shares_within_0.3_eV_of_the_valence_band_top_percent": {"O 2p": 96, "Ca 3d": 1, "B 2p": 1, "the rest": 2}, "shares_within_0.3_eV_of_the_conduction_band_bottom_percent": {"Sn 5s": 36, "O 2p": 17, "B 2p": 5, "Sn 5p": 1, "the rest": 41}, "shares_of_the_highest_filled_state_percent": {"O 2p": 97, "the rest": 2}, "shares_of_the_lowest_empty_state_percent": {"Sn 5s": 33, "O 2p": 15, "B 2p": 3, "the rest": 50}}, "structure": {"cell": {"a": 4.867, "c": 16.107}, "sites": [["Ca", "3a", 0, 0, 0], ["Sn", "3b", 0, 0, 0.5], ["B", "6c", 0, 0, 0.2395], ["O", "18f", 0.0291, 0.733, 0.2419]], "relaxed_in": "r²SCAN", "starting_structure": "a measured one from the Crystallography Open Database"}, "ground_state": {"method": "r²SCAN", "program": "our DFT code", "energy_above_hull_meV_per_atom": 0, "magnetic_order": "none"}, "notes_on_the_results": {"notes": ["The rest of the states lies in shells that aren't named, such as most elements' outer s, or in no orbital, as between the atoms. At the conduction-band bottom it is so large that the named shells are a poor description. Most metals' empty p shells aren't projected on, so their neighbours' counts and shares take in part of that weight."]}, "run_times": {"this_property": ["Our DFT code, r²SCAN single point with density of states, 2 runs (10 atoms, 6×6×6 k-mesh, 14×14×14 k-mesh for the density of states): 12 to 15 s each on 16 vCPUs (AMD EPYC).", "Of these, the runs added for the analysis of the shells used 4.0 vCPU-minutes.", "Of these, the runs added for the analysis of the band edges used 3.2 vCPU-minutes."]}}